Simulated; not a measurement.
{"formula": "Fe7C3", "space_group": "Pnma", "property": "the thermal expansion, the Grüneisen parameter, and the volume and bulk modulus when warm", "method": {"name": "quasi-harmonic phonons, starting from the crystal as relaxed in r²SCAN", "program": "The DFT code; the learned potential PET-OMat", "settings": {"functional": "PBEsol", "axes": false}, "run_in": "PBEsol", "by_quantity": ["bulk modulus: PBEsol, Reuss's bound at 300 K, on the crystal relaxed again in that", "Grüneisen parameter: PBEsol, quasi-harmonic to first order, at 300 K, on the crystal relaxed again in that", "heat capacity: PBEsol, quasi-harmonic to first order, at constant pressure, with the electrons' part, if any, at 300 K, on the crystal relaxed again in that", "linear thermal expansion: PBEsol, quasi-harmonic to first order, at 300 K, on the crystal relaxed again in that; a mean over directions", "mean linear thermal expansion: PBEsol, quasi-harmonic to first order, on the crystal relaxed again in that; a mean over directions"], "in_general": "Phonons at a few wavevectors are calculated with the crystal pulled and pushed, after relaxing it in the chosen functional. Grüneisen's relation gives the expansion, at the volume of 0 K. Further anharmonicity and magnetic disorder are left out. For 50 simple crystals at 300 K, PBEsol and r²SCAN were typically 5–10% off measurement, and one time in ten a quarter off (Adachi, 2009; Corruccini and Gniewek, 1961; others). The DFT code gives the forces and stresses. Our own scripts take the compliance and the phonons by finite differences, and sum over the modes. Learned potentials, on structures that they relaxed, usually guide the choice of wavevectors and swelling.", "caveats": ["Learned potentials only chose its wavevectors and screened its stability.", "This first-order formula was chosen here over the full quasi-harmonic one because it matched measured expansions better, and this crystal may have been among those compared."]}, "values": {"mean_linear_thermal_expansion_at_300_K_by_PBEsol_in_10⁻⁶/K": 7.2, "mean_linear_thermal_expansion_from_300_to_1000_K_by_PBEsol_in_10⁻⁶/K": 8.0, "mean_Grüneisen_parameter_at_300_K_by_PBEsol": 1.38, "thermal_pressure_coefficient_at_300_K_by_PBEsol_in_MPa/K": 5.51, "Reuss_bulk_modulus_at_300_K_by_PBEsol_in_GPa": "254.0 (and 261.4 at 0 K without vibrations)", "heat_capacity_at_constant_pressure_at_300_K_by_PBEsol_in_J/(K·mol_of_atoms)": 21.2, "volume_at_300_K_with_vibrations_by_PBEsol_in_Å³_per_atom": "8.78 (and 8.68 without them)", "mean_linear_thermal_expansion_at_300_K_in_the_full_quasi-harmonic_approximation_by_PBEsol_in_10⁻⁶/K": 7.4, "share_of_the_positive_part_of_the_expansion_at_300_K_that_modes_with_a_negative_Grüneisen_parameter_cancel_by_PBEsol_in_%": 0}, "structure": {"cell": {"a": 4.502, "b": 6.856, "c": 11.815}, "sites": [["Fe", "4c", 0.0767, 0.25, 0.1271], ["Fe", "4c", 0.2521, 0.25, 0.9164], ["Fe", "4c", 0.2543, 0.25, 0.7042], ["Fe", "8d", 0.0727, 0.066, 0.3109], ["Fe", "8d", 0.25, 0.5657, 0.0208], ["C", "4c", 0.472, 0.25, 0.0633], ["C", "8d", 0.0305, 0.0274, 0.8447]], "relaxed_in": "r²SCAN", "starting_structure": "a calculated one from the Materials Project"}, "notes_on_the_results": {"notes": ["Thermal expansion, quasi-harmonic to first order, in the DFT code with PBEsol, after relaxing the crystal again in that method, to 8.68 Å³ per atom. Its largest moment there is 1.73 μB, where r²SCAN gave 2.44. The phonons are frozen waves at 2 special wavevectors, in supercells of up to 80 atoms, with the crystal pulled and pushed by up to 0.8%. As a check, a set that samples the zone more coarsely (one special wavevector, in a supercell of 80 atoms) gives a mean coefficient of 7.2 × 10⁻⁶/K and a mean Grüneisen parameter of 1.38. Both sets were chosen by the learned potential PET-OMat, which gives 9.2 × 10⁻⁶/K for the mean coefficient, on a structure that the potential relaxed and DFT didn't.", "At 300 K the mean linear coefficient is 7.2 × 10⁻⁶/K. The mean coefficient is 2.7 at 100 K, 5.8 at 200 K, 7.8 at 400 K, 8.1 at 500 K, 8.2 at 700 K, 8.0 at 1000 K and 7.8 at 1300 K, and averages 8.0 from 300 to 1000 K. The modes and the stiffness are kept as at 0 K, so a real crystal's coefficient usually rises further when hot.", "At 300 K the coefficient is the mean Grüneisen parameter, 1.38, times the heat capacity, 3.99 J/(K cm³), over three times the bulk modulus, 256.5 GPa by Reuss's bound, all at the volume that zero-point motion gives at 0 K. The first two multiply to the thermal pressure coefficient, by which the pressure rises at fixed volume: 5.51 MPa/K. The full quasi-harmonic approximation, which lets the crystal soften as it swells and here, as a simplification, takes each frequency as a straight line in the strain, gives 7.4 × 10⁻⁶/K, which is no surer.", "The lowest third of the modes, at 168 cm⁻¹ on average and with 95% of their kinetic energy on Fe, have a Grüneisen parameter of 1.28, and add 2.5 × 10⁻⁶/K to the mean coefficient. For the middle third (266 cm⁻¹, 95% on Fe) those are 1.45 and 2.6, and for the highest (503 cm⁻¹, 80% on C) 1.89 and 2.4. In the coarser set of wavevectors the parameters differ from these by up to 0.07, and the frequencies by up to 4%. The electrons add −0.4 × 10⁻⁶/K to the mean coefficient. No mode at these wavevectors has a negative Grüneisen parameter.", "Zero-point motion changes the static crystal's volume by +0.69%, and warming to 300 K by a further +0.36%, which makes 8.78 Å³ per atom. That takes the bulk modulus from the static crystal's 261.4 GPa to 254.0. The heat capacity at 300 K is 21.0 J/(K·mol of atoms) at constant volume, and 21.2 at constant pressure. Of each, 0.6 is the electrons'.", "The calculated modes' frequencies follow, in cm⁻¹ at the volume of 0 K, with each one's Grüneisen parameter under an even pressure in brackets. At q = (0, 1/2, 0), which stands for 50.0% of the zone: 2 × 73 (1.51), 2 × 92 (1.53), 2 × 106 (0.96), 2 × 119 (0.73), 2 × 129 (0.90), 2 × 145 (1.63), 2 × 150 (1.57), 2 × 167 (1.46), 2 × 175 (0.94), 2 × 178 (1.95), 2 × 179 (1.50), 2 × 181 (1.40), 2 × 187 (1.77), 2 × 196 (1.46), 2 × 202 (1.01), 2 × 206 (1.21), 2 × 207 (1.03), 2 × 212 (1.46), 2 × 212 (1.75), 2 × 222 (1.41), 2 × 225 (1.63), 2 × 227 (1.08), 2 × 233 (1.50), 2 × 235 (1.42), 2 × 239 (1.55), 2 × 245 (1.16), 2 × 245 (1.70), 2 × 252 (1.41), 2 × 255 (1.22), 2 × 260 (1.36), 2 × 268 (1.61), 2 × 277 (1.42), 2 × 277 (1.21), 2 × 281 (1.56), 2 × 285 (1.69), 2 × 286 (1.28), 2 × 293 (1.50), 2 × 294 (1.49), 2 × 318 (1.38), 2 × 328 (1.33), 2 × 337 (1.51), 2 × 345 (1.51), 2 × 412 (2.23), 2 × 423 (2.16), 2 × 430 (2.03), 2 × 434 (1.99), 2 × 444 (2.01), 2 × 452 (2.10), 2 × 511 (1.80), 2 × 520 (1.82), 2 × 522 (1.58), 2 × 529 (1.75), 2 × 537 (1.95), 2 × 553 (1.95), 2 × 591 (1.97), 2 × 593 (2.29), 2 × 597 (2.18), 2 × 601 (1.79), 2 × 611 (1.34), 2 × 615 (1.47). At q = (1/2, 1/2, 0), which stands for 50.0% of the zone: 4 × 125 (0.46), 4 × 137 (1.13), 4 × 144 (0.94), 4 × 159 (1.04), 4 × 165 (1.24), 4 × 174 (1.45), 4 × 181 (1.30), 4 × 195 (1.38), 4 × 206 (1.28), 4 × 210 (1.78), 4 × 225 (1.24), 4 × 233 (1.74), 4 × 239 (1.52), 4 × 249 (1.63), 4 × 256 (1.54), 4 × 266 (1.47), 4 × 276 (1.46), 4 × 290 (1.46), 4 × 311 (1.39), 4 × 321 (1.33), 4 × 336 (1.50), 4 × 419 (2.17), 4 × 435 (2.10), 4 × 441 (2.06), 4 × 514 (2.08), 4 × 533 (1.64), 4 × 543 (1.87), 4 × 591 (2.05), 4 × 600 (1.98), 4 × 615 (1.51). Here q is in the reciprocal axes of the conventional cell.", "In DFT the crystal is stable at the wavevectors that were calculated, near the volume that zero-point motion gives it, and hasn't been tested elsewhere. The electrons are smeared by 0.25 eV, which can hide an instability that comes from states near the Fermi level. The crystal is stable throughout the zone in the learned potential PET-OMat, on a structure that the potential relaxed and DFT didn't. Left out are defects, melting and other changes of phase, and any anharmonicity beyond the modes' shift with strain. The spins keep their order at 0 K, so what its loss does to the volume, which makes Invar and other magnets shrink, is left out too."]}, "run_times": {"this_calculation": ["PBEsol single point (40 atoms, 30 k-points, spin-polarised): 28 s on 4 vCPUs (AMD EPYC).", "PBEsol single point, 139 runs (spin-polarised): from 37 s (40 atoms, 126 k-points) to 7.3 min (80 atoms, 48 k-points) on 16 vCPUs, summing to 5.7 h.", "PBEsol relaxation (40 atoms, 96 k-points, spin-polarised, 7 steps): 63 s on 16 vCPUs (AMD EPYC).", "The learned potential PET-OMat, relaxation, and quasi-harmonic phonons in supercells (40-atom unit cell): 2.7 min on 16 vCPUs (AMD EPYC).", "Together these used 92 vCPU-hours."]}}